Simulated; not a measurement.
{"formula": "C24H24N2O12", "space_group": "P-1", "property": "effective masses", "method": {"name": "r²SCAN+rVV10 without spin–orbit coupling or phonons, as the bare bands' conductivity masses, averaged over each edge's carriers at 300 K", "program": "The DFT code and BoltzTraP2 26.3.1"}, "notes": ["A carrier's mass is the harmonic mean over directions.", "The distance to the next band is the least at one k-point, among the states within 0.1 eV of the edge.", "A density-of-states mass gives the effective density of states at 300 K, and can lie under the conductivity mass where a band isn't parabolic.", "Values are capped at 50 mₑ. A heavier mass is only rough, and the interpolation's noise can make it far too light.", "Coordinates of k are in the reciprocal axes of the conventional cell."], "caution": "The crystal's structure or ground state is in some doubt; see the notes after the results.", "structure": {"cell": {"a": 7.356, "b": 8.595, "c": 8.789, "alpha": 81.16, "beta": 73.56, "gamma": 80.25}, "sites": [["C", "2i", -0.001, 0.2424, 0.164], ["C", "2i", 0.0478, 0.2065, 0.0079], ["C", "2i", 0.0797, 0.3619, 0.2032], ["C", "2i", 0.1811, 0.2871, 0.8897], ["C", "2i", 0.2128, 0.4432, 0.0843], ["C", "2i", 0.236, 0.2447, 0.7239], ["C", "2i", 0.263, 0.4057, 0.9283], ["C", "2i", 0.26, 0.9617, 0.3478], ["C", "2i", 0.3297, 0.9269, 0.1927], ["C", "2i", 0.4448, 0.1693, 0.2958], ["C", "2i", 0.4621, 0.0169, 0.0836], ["C", "2i", 0.4814, 0.8593, 0.8613], ["H", "2i", -0.0186, 0.1173, 0.9768], ["H", "2i", 0.0776, 0.6347, 0.5769], ["H", "2i", 0.1368, 0.9381, 0.737], ["H", "2i", 0.1588, 0.8957, 0.4372], ["H", "2i", 0.2638, 0.5579, 0.239], ["H", "2i", 0.2571, 0.1087, 0.5168], ["H", "2i", 0.2788, 0.8296, 0.1595], ["H", "2i", 0.3107, 0.4857, 0.4866], ["H", "2i", 0.3669, 0.4686, 0.8381], ["H", "2i", 0.4196, 0.63, 0.4042], ["H", "2i", 0.3834, 0.7818, 0.9386], ["H", "2i", 0.4824, 0.2623, 0.3465], ["O", "2i", 0.0412, 0.4008, 0.3527], ["O", "2i", 0.127, 0.8317, 0.7135], ["O", "2i", 0.1584, 0.1347, 0.6943], ["O", "2i", 0.2933, 0.5567, 0.1222], ["O", "2i", 0.2967, 0.5896, 0.4237], ["O", "2i", 0.358, 0.3155, 0.6163], ["N", "2i", 0.3186, 0.0808, 0.3959]], "relaxed_in": "r²SCAN+rVV10", "starting_structure": "a measured one from the Crystallography Open Database"}, "values": {"electron_mass_mₑ": "over 50", "electron_masses_by_direction_mₑ": {"at 2° from [1−10]": 32, "at 4° from c": "over 50", "at 18° from [110]": "over 50"}, "electron_density_of_states_mass_mₑ": 20, "effective_density_of_conduction_states_at_300_K_per_cm3": 2.3e+21, "conduction_bottom_at": "zone-boundary point k = (0.5, 0.5, 0.5)", "distance_to_the_next_conduction_band_eV": 1.22, "hole_mass_mₑ": 12, "hole_masses_by_direction_mₑ": {"at 21° from [1−1−1]": 7.8, "at 5° from [101]": 10, "at 11° from [11−1]": 30}, "hole_density_of_states_mass_mₑ": 9.9, "effective_density_of_valence_states_at_300_K_per_cm3": 7.8e+20, "valence_top_at": "near k = (0.33, 0.56, 0.58)", "distance_to_the_next_valence_band_eV": 0.0}, "ground_state": {"method": "r²SCAN+rVV10", "program": "dft", "energy_above_hull_meV_per_atom": 185, "magnetic_order": "none"}, "notes_on_the_results": {"notes": ["The conduction band comes within 0.02 eV of its bottom at a point near k = (0.33, 0.56, 0.58) too.", "Electrons, whose edge lies at the zone-boundary point k = (0.5, 0.5, 0.5): 31.9 mₑ at 2° from [1−10], 83 at 4° from c and 150 at 18° from [110], with a harmonic mean of 60. Their band comes within 0.02 eV of that edge at a point near k = (0.33, 0.56, 0.58), where the gap counts as direct. Their density-of-states mass, with all bands and valleys, is 20.2 mₑ. At the edge's own wavevector, the next band lies 1.28 eV higher. Among the states within 0.1 eV of the edge, that vertical distance falls to about 1.22 eV.", "The remaining notes are on the crystal's structure and ground state.", "Its volume ends 7% smaller than in the measured structure from which it began. The calculation leaves out thermal and zero-point expansion.", "In our tests on crystals of molecules, so narrow a gap in r²SCAN+rVV10 was typically 25 to 40% narrower than HSE06's, which may itself be too narrow."], "on_the_method": {"known_error": "We have no test on crystals of molecules or on bands as narrow as its electrons' and holes', whose masses depend strongly on the functional, and whose real carriers often hop as small polarons."}}, "run_times": {"this_property": ["r²SCAN+rVV10 single point with band energies, 5 runs (62 atoms, 3×3×3 k-mesh): from 13 s (bands at 2 k-points) to 64 s (bands at 320 k-points) on 16 vCPUs (Intel Xeon), summing to 3.2 min.", "BoltzTraP2, band interpolation and Boltzmann transport (62 atoms, 4 bands, 247 irreducible k-points): 3 s on 4 vCPUs (AMD EPYC).", "Together these used 52 vCPU-minutes."]}}